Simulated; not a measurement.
{"material": "VPt₂ on c-BN(110)", "family": "contacts to nitride semiconductors", "design": {"semiconductor": "c-BN", "face": "(110)", "contact": "VPt2"}, "name": "VPt₂ on c-BN(110)", "semiconductor": "c-BN", "semiconductor_face": "(110)", "contact": "VPt2", "contact_structure": "relaxed from COD 1538092", "contact_space_group": "Immm", "spin": "none, so any magnetic order is left out", "terminating_element": null, "segregated_element": null, "method": "Periodic cells of alternating semiconductor and contact, each with two interfaces and its own orientation of the contact, which takes the strain. The learned potential PET-MAD chose each cell's endings and arrangement. Our DFT code then relaxed all but the semiconductor's middle in r²SCAN (PAW, 480 eV). A barrier joins r²SCAN's Fermi level to the bulk's HSE06 band edges through the electrostatic potential in that middle, with spin–orbit coupling in the valence edge. It and the interface energy are means of the cell's two interfaces. The interface energy is against the bulk semiconductor and the strained contact, whose strain energy is the learned potential's, at the chemical potentials given, which are in the middle of any range that is left free, and against the pure element for any added atoms. That with no reservoir has each cell at the potentials that favour it least, of those that the two crystals allow. A relaxation has settled once its forces are under 0.12 eV/Å and the next step promises under 0.03 eV, or once they are under 0.35 eV/Å and two steps have gained under 0.03 eV.", "check_against_measurements": {"summary": "This method failed its comparison with measurements on such contacts. Against published electron barriers of 13 contacts on GaN and AlN, it was 1.16 eV off (root mean square), though studies of n-type and p-type layers differ by more than that among themselves. Within one study, the difference between two contacts was 1.00 eV off, which is worse than the 0.42 eV of predicting none. AlGaN₂, BN, most compounds and interface energies are unchecked. That comparison came before the search was made to favour stoichiometric faces, and a rerun of most of its cases was still worse than predicting none. The calculated gaps of GaN and AlN are 3.15 and 5.61 eV, against a measured 3.43 (Liu et al., MRS Proceedings) and 6.02 (Physical Review B 82, 075208, 2010). So these values are this method's, and aren't known to be a real contact's.", "properties": {}}, "notes": ["with one cell, the barrier is that of the arrangement found, and another search could give a different one", "every interface is clean and at 0 K; the search lets the outer 3 to 4 Å of each crystal mix, which for a reactive metal can take up most or all of the contact, as that may be only 11 Å thick", "the search is short and can miss the lowest arrangement, and the barriers have no image lowering or band bending", "the k-mesh is shifted to leave out the zone's centre, so states at a band's very edge aren't sampled; a negative barrier means that the Fermi level lies in the band, and its size is rough", "VASP supplied the band edges' small steps from the k-mesh to the true extrema, and the spin–orbit shift", "in choosing the cells, any more or less N than a stoichiometric face has was priced at whichever end of the semiconductor's range of chemical potentials favours it least"], "electron_barrier_eV": 3.32, "hole_barrier_eV": 2.46, "hse06_band_gap_eV": 5.78, "interface_energy_J_per_m2": 3.72, "interface_energy_with_no_reservoir_J_per_m2": 3.72, "values_are": "means over the cells", "cells_without_a_result": 0, "barrier_standard_error_eV": 0.27, "barrier_standard_error_is": "from the 0.27 eV by which such a contact's cells usually scatter", "chemical_potentials_against_the_elements_eV": {"B": -1.32, "N": -1.32, "V": -0.9, "Pt": -0.45}, "cells": [{"contact_face": "(103)", "contact_strains_percent": [4.1, -0.1], "area_angstrom2": 46.2, "formula": "B80N80Pt28V14", "electron_barrier_eV": 3.32, "hole_barrier_eV": 2.46, "interface_energy_J_per_m2": 3.72, "k_mesh": [4, 4, 1], "largest_force_eV_per_angstrom": 0.32, "relaxation_settled": true, "thickest_mixed_layer_angstrom": 0.0, "contact_atoms": 42, "contact_atoms_over_3.6_angstrom_from_the_semiconductors": 30, "structure_from_the_learned_potential": {"lattice_angstrom": [[-5.11, 3.613, 0.0], [-2.555, -7.227, 0.0], [-1.536, 1.875, 34.373]], "species": ["V", "Pt", "V", "Pt", "Pt", "Pt", "Pt", "V", "Pt", "Pt", "V", "Pt", "B", "N", "N", "N", "N", "B", "B", "B", "N", "B", "N", "N", "B", "N", "B", "N", "B", "B", "B", "N", "N", "N", "N", "B", "B", "N", "B", "B", "N", "B", "B", "N", "B", "B", "N", "B", "N", "N", "B", "N", "B", "N", "B", "B", "B", "N", "N", "B", "N", "N", "N", "N", "N", "N", "N", "B", "B", "B", "B", "B", "N", "N", "N", "N", "N", "B", "B", "B", "B", "B", "N", "N", "N", "N", "N", "B", "B", "B", "B", "B", "N", "N", "N", "N", "N", "B", "B", "B", "B", "B", "N", "N", "N", "N", "N", "B", "B", "B", "B", "B", "N", "N", "N", "N", "N", "B", "B", "B", "B", "B", "N", "N", "B", "N", "N", "N", "B", "B", "B", "B", "N", "N", "N", "N", "N", "B", "B", "B", "B", "B", "B", "N", "B", "B", "B", "B", "N", "N", "N", "N", "N", "B", "N", "B", "N", "B", "B", "B", "N", "N", "B", "B", "N", "B", "N", "N", "B", "N", "B", "N", "Pt", "V", "Pt", "Pt", "V", "Pt", "Pt", "Pt", "Pt", "V", "V", "Pt", "Pt", "Pt", "V", "V", "Pt", "Pt", "Pt", "Pt", "V", "V", "Pt", "Pt", "Pt", "Pt", "V", "V", "Pt", "Pt"], "cartesian_positions_angstrom": [[-4.485, -0.186, -13.44], [-0.571, -1.35, -13.428], [-5.711, -3.741, -13.395], [-1.826, -5.001, -13.296], [-1.79, 1.123, -13.284], [-3.191, -2.567, -13.276], [-3.792, 1.505, -11.632], [-2.475, -0.723, -11.581], [-5.04, -2.06, -11.403], [-1.272, -3.017, -11.398], [-3.797, -4.349, -11.362], [-2.641, -6.821, -11.252], [-1.267, -1.757, -9.563], [-2.571, -0.93, -9.565], [-5.037, -4.585, -9.543], [-2.58, -4.541, -9.529], [-5.099, 2.716, -9.521], [-3.807, 1.913, -9.509], [-6.41, -1.734, -9.474], [-3.874, -1.705, -9.476], [-5.151, -0.936, -9.478], [-3.795, -5.375, -9.368], [-3.832, 0.896, -8.326], [-1.281, -2.713, -8.317], [-2.554, -0.003, -8.306], [-3.836, -2.72, -8.309], [-2.563, -3.594, -8.3], [-6.386, -2.744, -8.301], [-5.088, -3.62, -8.302], [-5.119, 0.029, -8.299], [-7.654, -3.629, -8.264], [-1.263, 0.853, -8.257], [-2.562, -0.911, -7.027], [-2.556, -4.519, -7.021], [-5.112, -0.902, -7.013], [-1.283, -1.813, -7.011], [-3.836, -1.806, -7.006], [-5.106, -4.526, -7.014], [-6.387, -1.807, -7.002], [-3.835, 1.808, -7.005], [-5.114, 2.696, -7.008], [-3.829, -5.423, -6.983], [-2.564, -0.001, -5.744], [-3.839, -2.711, -5.753], [-5.113, 0.0, -5.731], [-5.114, -3.612, -5.734], [-3.838, 0.902, -5.752], [-2.558, -3.611, -5.735], [-6.39, -2.709, -5.748], [-1.28, -2.712, -5.745], [-2.555, -7.228, -5.734], [-3.839, -6.325, -5.736], [-3.831, -1.807, -4.468], [-2.556, -0.899, -4.472], [-3.83, 1.806, -4.467], [-6.391, -1.808, -4.464], [-3.832, -5.417, -4.457], [-5.113, -0.907, -4.466], [-5.11, -4.517, -4.466], [-1.279, -1.804, -4.464], [-2.557, -4.515, -4.466], [-5.109, 2.709, -4.467], [-3.832, -2.71, -3.194], [-3.832, 0.903, -3.194], [-1.278, -2.71, -3.194], [-3.832, -6.323, -3.194], [-6.387, -2.71, -3.194], [-2.555, 0.0, -3.194], [-5.11, -3.613, -3.194], [0.0, 0.0, -3.194], [-2.555, -3.613, -3.194], [-5.11, 0.0, -3.194], [-2.555, -0.903, -1.916], [-5.11, -4.517, -1.916], [-5.11, 2.71, -1.916], [-2.555, -4.517, -1.916], [-5.11, -0.903, -1.916], [-3.832, -5.42, -1.916], [-3.832, -1.807, -1.916], [-6.387, -1.807, -1.916], [-1.278, -1.807, -1.916], [-3.832, 1.807, -1.916], [-3.832, -6.323, -0.639], [-3.832, -2.71, -0.639], [-6.387, -2.71, -0.639], [-1.278, -2.71, -0.639], [-3.832, 0.903, -0.639], [-2.555, -3.613, -0.639], [-2.555, 0.0, -0.639], [-5.11, 0.0, -0.639], [-2.555, -7.227, -0.639], [-5.11, -3.613, -0.639], [-2.555, -4.517, 0.639], [-2.555, -0.903, 0.639], [-5.11, -0.903, 0.639], [-5.11, 2.71, 0.639], [-5.11, -4.517, 0.639], [-1.278, -1.807, 0.639], [-3.832, -5.42, 0.639], [-3.832, 1.807, 0.639], [-6.387, -1.807, 0.639], [-3.832, -1.807, 0.639], [-1.278, -2.71, 1.916], [-3.832, -6.323, 1.916], [-3.832, 0.903, 1.916], [-6.387, -2.71, 1.916], [-3.832, -2.71, 1.916], [-2.555, -7.227, 1.916], [-2.555, -3.613, 1.916], [-5.11, -3.613, 1.916], [-5.11, 0.0, 1.916], [-2.555, 0.0, 1.916], [-5.11, 2.71, 3.194], [-2.555, -4.517, 3.194], [-5.11, -4.517, 3.194], [-5.11, -0.903, 3.194], [-2.555, -0.903, 3.194], [-6.387, -1.807, 3.194], [-1.278, -1.807, 3.194], [-3.832, -1.807, 3.194], [-3.832, 1.807, 3.194], [-3.832, -5.42, 3.194], [-1.284, -2.705, 4.468], [-3.838, -2.71, 4.464], [-5.114, 0.006, 4.462], [-6.389, -2.707, 4.471], [-3.837, -6.324, 4.46], [-3.835, 0.905, 4.469], [-5.113, -3.612, 4.462], [-2.559, 0.003, 4.462], [-2.555, -7.221, 4.459], [-2.558, -3.61, 4.462], [-5.119, -4.518, 5.737], [-5.112, -0.9, 5.745], [-2.56, -0.9, 5.743], [-2.556, -4.511, 5.748], [-5.108, 2.711, 5.744], [-3.835, -5.419, 5.729], [-3.832, -1.805, 5.732], [-1.281, -1.801, 5.739], [-3.836, 1.805, 5.737], [-6.388, -1.799, 5.734], [-5.109, -3.617, 6.985], [-3.835, -6.331, 7.006], [-5.113, 0.003, 7.0], [-2.558, -7.223, 7.002], [-2.549, -3.608, 7.007], [-2.559, 0.002, 7.007], [-3.831, -2.712, 7.016], [-6.387, -2.716, 7.01], [-1.275, -2.701, 7.023], [-3.842, 0.901, 7.022], [-5.112, -4.559, 8.263], [-3.838, -5.43, 8.27], [-5.115, -0.915, 8.301], [-3.844, -1.795, 8.306], [-2.565, -4.551, 8.296], [-3.845, 1.816, 8.302], [-6.375, -1.81, 8.298], [-1.292, -1.758, 8.308], [-2.57, -0.902, 8.317], [-5.115, 2.717, 8.321], [-5.068, -3.569, 9.383], [-5.147, 0.104, 9.437], [-1.312, -2.762, 9.475], [-2.581, -3.538, 9.466], [-3.842, -6.31, 9.516], [-3.858, -2.734, 9.538], [-2.547, -7.105, 9.528], [-6.318, -2.77, 9.534], [-2.558, 0.068, 9.557], [-3.862, 0.881, 9.554], [-3.957, -4.933, 11.304], [-5.246, -2.539, 11.372], [-6.346, -0.14, 11.37], [-2.476, -1.093, 11.477], [-3.853, 1.067, 11.585], [-5.036, 3.312, 11.613], [-4.478, -0.831, 13.258], [-5.624, -4.351, 13.314], [-1.983, -5.49, 13.336], [-3.233, -3.183, 13.398], [-1.897, 0.438, 13.429], [-5.844, 1.581, 13.467], [-3.842, -4.967, 15.248], [-2.626, -1.356, 15.241], [-1.378, -3.766, 15.301], [-0.101, -0.136, 15.253], [-5.221, -2.524, 15.325], [-3.905, 1.092, 15.31], [-1.996, -5.58, 17.157], [-0.722, -1.954, 17.137], [-4.572, -0.722, 17.194], [-5.868, -4.344, 17.195], [-3.349, -3.115, 17.241], [-2.065, 0.502, 17.256], [-5.231, -2.52, 19.064], [-3.994, 1.081, 19.074], [-2.706, -1.328, 19.125], [-3.969, -4.926, 19.124], [-1.494, -3.716, 19.153], [-0.177, -0.104, 19.163]]}, "structure_relaxed_in_r2scan": {"lattice_angstrom": [[-5.11, 3.613, 0.0], [-2.555, -7.227, 0.0], [-1.243, 2.044, 34.324]], "species": ["V", "Pt", "V", "Pt", "Pt", "Pt", "Pt", "V", "Pt", "Pt", "V", "Pt", "B", "N", "N", "N", "N", "B", "B", "B", "N", "B", "N", "N", "B", "N", "B", "N", "B", "B", "B", "N", "N", "N", "N", "B", "B", "N", "B", "B", "N", "B", "B", "N", "B", "B", "N", "B", "N", "N", "B", "N", "B", "N", "B", "B", "B", "N", "N", "B", "N", "N", "N", "N", "N", "N", "N", "B", "B", "B", "B", "B", "N", "N", "N", "N", "N", "B", "B", "B", "B", "B", "N", "N", "N", "N", "N", "B", "B", "B", "B", "B", "N", "N", "N", "N", "N", "B", "B", "B", "B", "B", "N", "N", "N", "N", "N", "B", "B", "B", "B", "B", "N", "N", "N", "N", "N", "B", "B", "B", "B", "B", "N", "N", "B", "N", "N", "N", "B", "B", "B", "B", "N", "N", "N", "N", "N", "B", "B", "B", "B", "B", "B", "N", "B", "B", "B", "B", "N", "N", "N", "N", "N", "B", "N", "B", "N", "B", "B", "B", "N", "N", "B", "B", "N", "B", "N", "N", "B", "N", "B", "N", "Pt", "V", "Pt", "Pt", "V", "Pt", "Pt", "Pt", "Pt", "V", "V", "Pt", "Pt", "Pt", "V", "V", "Pt", "Pt", "Pt", "Pt", "V", "V", "Pt", "Pt", "Pt", "Pt", "V", "V", "Pt", "Pt"], "cartesian_positions_angstrom": [[-4.832, -0.315, -13.511], [-0.952, -1.531, -13.365], [-5.932, -3.851, -13.276], [-2.126, -5.123, -13.269], [-2.1, 0.937, -13.338], [-3.508, -2.675, -13.302], [-4.134, 1.413, -11.674], [-2.692, -0.773, -11.541], [-5.168, -1.968, -11.377], [-1.625, -3.127, -11.285], [-4.367, -4.472, -11.533], [-2.95, -6.834, -11.25], [-1.28, -1.784, -9.559], [-2.574, -0.944, -9.543], [-5.028, -4.576, -9.581], [-2.49, -4.503, -9.521], [-5.123, 2.715, -9.554], [-3.796, 1.894, -9.587], [-6.369, -1.72, -9.419], [-3.845, -1.731, -9.427], [-5.101, -0.978, -9.457], [-3.725, -5.401, -9.517], [-3.813, 0.913, -8.339], [-1.257, -2.702, -8.292], [-2.537, 0.021, -8.331], [-3.813, -2.74, -8.298], [-2.524, -3.6, -8.292], [-6.376, -2.753, -8.307], [-5.074, -3.635, -8.339], [-5.094, 0.052, -8.312], [-7.658, -3.627, -8.298], [-1.245, 0.889, -8.297], [-2.545, -0.893, -7.026], [-2.533, -4.517, -7.006], [-5.092, -0.891, -7.02], [-1.261, -1.792, -7.022], [-3.819, -1.795, -7.014], [-5.089, -4.52, -7.03], [-6.365, -1.805, -7.014], [-3.81, 1.813, -7.034], [-5.086, 2.709, -7.008], [-3.814, -5.419, -7.018], [-2.543, 0.008, -5.753], [-3.825, -2.704, -5.746], [-5.097, 0.009, -5.746], [-5.098, -3.615, -5.752], [-3.819, 0.909, -5.753], [-2.542, -3.606, -5.742], [-6.371, -2.708, -5.747], [-1.266, -2.702, -5.744], [-2.539, -7.226, -5.739], [-3.816, -6.321, -5.742], [-3.826, -1.802, -4.466], [-2.551, -0.898, -4.474], [-3.827, 1.809, -4.471], [-6.379, -1.806, -4.468], [-3.824, -5.419, -4.467], [-5.104, -0.899, -4.471], [-5.102, -4.517, -4.473], [-1.276, -1.805, -4.468], [-2.547, -4.514, -4.47], [-5.106, 2.708, -4.465], [-3.832, -2.71, -3.194], [-3.832, 0.903, -3.194], [-1.278, -2.71, -3.194], [-3.832, -6.323, -3.194], [-6.387, -2.71, -3.194], [-2.555, 0.0, -3.194], [-5.11, -3.613, -3.194], [0.0, 0.0, -3.194], [-2.555, -3.613, -3.194], [-5.11, 0.0, -3.194], [-2.555, -0.903, -1.916], [-5.11, -4.517, -1.916], [-5.11, 2.71, -1.916], [-2.555, -4.517, -1.916], [-5.11, -0.903, -1.916], [-3.832, -5.42, -1.916], [-3.832, -1.807, -1.916], [-6.387, -1.807, -1.916], [-1.278, -1.807, -1.916], [-3.832, 1.807, -1.916], [-3.832, -6.323, -0.639], [-3.832, -2.71, -0.639], [-6.387, -2.71, -0.639], [-1.278, -2.71, -0.639], [-3.832, 0.903, -0.639], [-2.555, -3.613, -0.639], [-2.555, 0.0, -0.639], [-5.11, 0.0, -0.639], [-2.555, -7.227, -0.639], [-5.11, -3.613, -0.639], [-2.555, -4.517, 0.639], [-2.555, -0.903, 0.639], [-5.11, -0.903, 0.639], [-5.11, 2.71, 0.639], [-5.11, -4.517, 0.639], [-1.278, -1.807, 0.639], [-3.832, -5.42, 0.639], [-3.832, 1.807, 0.639], [-6.387, -1.807, 0.639], [-3.832, -1.807, 0.639], [-1.278, -2.71, 1.916], [-3.832, -6.323, 1.916], [-3.832, 0.903, 1.916], [-6.387, -2.71, 1.916], [-3.832, -2.71, 1.916], [-2.555, -7.227, 1.916], [-2.555, -3.613, 1.916], [-5.11, -3.613, 1.916], [-5.11, 0.0, 1.916], [-2.555, 0.0, 1.916], [-5.11, 2.71, 3.194], [-2.555, -4.517, 3.194], [-5.11, -4.517, 3.194], [-5.11, -0.903, 3.194], [-2.555, -0.903, 3.194], [-6.387, -1.807, 3.194], [-1.278, -1.807, 3.194], [-3.832, -1.807, 3.194], [-3.832, 1.807, 3.194], [-3.832, -5.42, 3.194], [-1.277, -2.703, 4.473], [-3.829, -2.709, 4.468], [-5.109, 0.005, 4.467], [-6.381, -2.71, 4.472], [-3.834, -6.322, 4.466], [-3.83, 0.909, 4.478], [-5.105, -3.615, 4.467], [-2.556, 0.001, 4.469], [-2.553, -7.223, 4.469], [-2.55, -3.61, 4.466], [-5.107, -4.518, 5.739], [-5.106, -0.897, 5.747], [-2.554, -0.896, 5.749], [-2.544, -4.515, 5.742], [-5.107, 2.713, 5.753], [-3.826, -5.42, 5.741], [-3.826, -1.804, 5.746], [-1.278, -1.799, 5.751], [-3.832, 1.809, 5.757], [-6.379, -1.803, 5.744], [-5.106, -3.614, 7.002], [-3.82, -6.33, 7.01], [-5.106, 0.009, 7.016], [-2.547, -7.224, 7.033], [-2.548, -3.61, 7.017], [-2.549, 0.005, 7.033], [-3.826, -2.71, 7.017], [-6.38, -2.711, 7.016], [-1.272, -2.703, 7.025], [-3.833, 0.902, 7.03], [-5.1, -4.555, 8.27], [-3.827, -5.428, 8.282], [-5.102, -0.923, 8.304], [-3.827, -1.796, 8.315], [-2.553, -4.549, 8.302], [-3.839, 1.814, 8.331], [-6.364, -1.814, 8.318], [-1.28, -1.757, 8.327], [-2.554, -0.901, 8.326], [-5.112, 2.72, 8.346], [-5.051, -3.599, 9.424], [-5.131, 0.084, 9.44], [-1.299, -2.781, 9.482], [-2.569, -3.54, 9.448], [-3.836, -6.288, 9.536], [-3.841, -2.739, 9.532], [-2.54, -7.11, 9.567], [-6.311, -2.774, 9.542], [-2.554, 0.057, 9.58], [-3.856, 0.872, 9.566], [-4.089, -4.956, 11.262], [-5.363, -2.528, 11.393], [-6.324, -0.147, 11.36], [-2.51, -1.117, 11.458], [-3.909, 1.106, 11.59], [-5.127, 3.388, 11.683], [-4.499, -0.797, 13.252], [-5.653, -4.302, 13.296], [-1.994, -5.418, 13.328], [-3.246, -3.144, 13.427], [-2.047, 0.492, 13.362], [-5.901, 1.594, 13.452], [-3.887, -4.939, 15.213], [-2.678, -1.295, 15.227], [-1.4, -3.716, 15.32], [-0.138, -0.102, 15.274], [-5.255, -2.496, 15.304], [-3.951, 1.152, 15.29], [-2.055, -5.539, 17.111], [-0.769, -1.882, 17.106], [-4.617, -0.67, 17.158], [-5.925, -4.294, 17.179], [-3.381, -3.086, 17.213], [-2.093, 0.558, 17.229], [-5.266, -2.457, 19.034], [-4.052, 1.131, 19.016], [-2.769, -1.28, 19.075], [-4.057, -4.857, 19.084], [-1.555, -3.678, 19.103], [-0.214, -0.022, 19.164]]}}], "run_times": ["structure search with the learned potential PET-MAD, 3 runs (119 to 202 atoms): 471 to 881 s each on 16 vCPUs (Intel Xeon).", "r²SCAN relaxation in our DFT code (202 atoms): 1,726 s on 16 vCPUs (Intel Xeon).", "r²SCAN single point in our DFT code (202 atoms): 1,224 s on 16 vCPUs (AMD EPYC)."]}